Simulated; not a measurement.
{"series": "On α-AlF₃(01-12) at its fivefold site, one Al atom takes one CH₃ after another", "what_changes": "their number", "about": "These values are gathered from the members' own records, and the series may have further members that aren't given here. A pair of members is compared in the methods that have both. The methods disagree on it if two put it in opposite orders, each by more than any stated margin, and it's otherwise too close to tell if one is within that margin. Signs are counted likewise. A percentage is null where the mean size is within the margin. Agreement between methods doesn't show that they're right.", "quantities": [{"quantity": "the energy to take up the last ligand from its acid, in eV", "methods_and_checks": ["A model of a step in thermal atomic layer etching. Materials and reagents are varied systematically, so this pair needn't be a known or workable etch. Each value is the energy of its equation's right side less the left, so a large positive one is a very unfavourable step. What isn't in square brackets is a gas. Each gas is the one written molecule, though some would condense or form dimers, as those of Al and Ga do strongly. Plane-wave PAW DFT, with no zero-point terms. Learned potentials proposed the structures, r²SCAN+rVV10 converged them, and any other method is a single point on those. RPBE has no dispersion term, so can put a state that dispersion binds, as it does a large adsorbed molecule, far too high. This sort missed our check against the temperatures at which chlorosilanes and TiCl₄ begin to etch fluoride powders, which tests only an order. Over 17 cases, the energy of an atom's whole removal from one flat face in r²SCAN+rVV10 put 28 of 38 like pairs (74%) in the measured order, where the mark was 75% and chance gives 50%. Those cases rest on seven slabs, and no other ligand or sort of surface was tested. With two or more ligands on the atom, one search alone can miss a far lower form. "], "members": [{"member": "1", "note": "[surface] + CH₄ → [Al with 1 CH₃] + HF. By a learned potential, the surface with 1 CH₃ on its Al atom and 1 F fewer is metastable by about 0.7 eV.", "r²SCAN+rVV10": 2.9, "HSE06-D3(BJ)": 2.76, "rev-vdW-DF2": 2.73, "RPBE": 2.83, "ωB97M-V": 2.79}, {"member": "2", "note": "[Al with 1 CH₃] + CH₄ → [Al with 2 CH₃] + HF. With 2 CH₃, a form with a ligand on a neighbouring atom may lie lower. With 2 CH₃, a ligand is mainly bonded to a neighbouring Al atom. By a learned potential, the surface with 1 CH₃ on its Al atom and 1 F fewer is metastable by about 0.7 eV.", "r²SCAN+rVV10": 3.27, "HSE06-D3(BJ)": 3.01, "rev-vdW-DF2": 3.02, "RPBE": 2.93, "ωB97M-V": 3.15}, {"member": "3", "note": "[Al with 2 CH₃] + CH₄ → [Al with 3 CH₃] + HF. With 2 CH₃, a form with a ligand on a neighbouring atom may lie lower. With 2 CH₃, a ligand is mainly bonded to a neighbouring Al atom. With 3 CH₃, the Al atom has moved 3.7 Å from its site, and is already partly removed. By a learned potential, the surface with 3 CH₃ on its Al atom and 3 F fewer is metastable by about 1.7 eV.", "r²SCAN+rVV10": 3.05, "HSE06-D3(BJ)": 2.8, "rev-vdW-DF2": 2.8, "RPBE": 2.57, "ωB97M-V": 3.02}], "agreement": {"margin": 0.03, "all methods but RPBE": {"on_each_member's_sign": {"agree": 3, "disagree": 0}, "on_each_pair's_order": {"agree": 3, "disagree": 0}}, "all methods": {"on_each_member's_sign": {"agree": 3, "disagree": 0}, "on_each_pair's_order": {"agree": 2, "disagree": 1}}, "HSE06-D3(BJ) against r²SCAN+rVV10": {"on_each_member's_sign": {"agree": 3, "disagree": 0}, "on_each_pair's_order": {"agree": 3, "disagree": 0}, "mean_difference": -0.217, "mean_absolute_difference_as_percent_of_the_mean_size": 7.0, "mean_absolute_difference_in_changes_between_members_as_percent_of_their_mean_size": 32.4}, "rev-vdW-DF2 against r²SCAN+rVV10": {"on_each_member's_sign": {"agree": 3, "disagree": 0}, "on_each_pair's_order": {"agree": 3, "disagree": 0}, "mean_difference": -0.223, "mean_absolute_difference_as_percent_of_the_mean_size": 7.3, "mean_absolute_difference_in_changes_between_members_as_percent_of_their_mean_size": 21.6}, "ωB97M-V against r²SCAN+rVV10": {"on_each_member's_sign": {"agree": 3, "disagree": 0}, "on_each_pair's_order": {"agree": 3, "disagree": 0}, "mean_difference": -0.0867, "mean_absolute_difference_as_percent_of_the_mean_size": 2.8, "mean_absolute_difference_in_changes_between_members_as_percent_of_their_mean_size": 24.3}, "RPBE against r²SCAN+rVV10": {"on_each_member's_sign": {"agree": 3, "disagree": 0}, "on_each_pair's_order": {"agree": 2, "disagree": 1}, "mean_difference": -0.297, "mean_absolute_difference_as_percent_of_the_mean_size": 9.7, "mean_absolute_difference_in_changes_between_members_as_percent_of_their_mean_size": 110.8}}}, {"quantity": "the energy for the atom to leave with its ligands, in eV", "methods_and_checks": ["A model of a step in thermal atomic layer etching. Materials and reagents are varied systematically, so this pair needn't be a known or workable etch. Each value is the energy of its equation's right side less the left, so a large positive one is a very unfavourable step. What isn't in square brackets is a gas. Each gas is the one written molecule, though some would condense or form dimers, as those of Al and Ga do strongly. Plane-wave PAW DFT, with no zero-point terms. Learned potentials proposed the structures, r²SCAN+rVV10 converged them, and any other method is a single point on those. RPBE has no dispersion term, so can put a state that dispersion binds, as it does a large adsorbed molecule, far too high. This sort missed our check against the temperatures at which chlorosilanes and TiCl₄ begin to etch fluoride powders, which tests only an order. Over 17 cases, the energy of an atom's whole removal from one flat face in r²SCAN+rVV10 put 28 of 38 like pairs (74%) in the measured order, where the mark was 75% and chance gives 50%. Those cases rest on seven slabs, and no other ligand or sort of surface was tested. With two or more ligands on the atom, one search alone can miss a far lower form. "], "members": [{"member": "1", "note": "[Al with 1 CH₃] → [vacancy] + AlF₂(CH₃). By a learned potential, the surface with 1 CH₃ on its Al atom and 1 F fewer is metastable by about 0.7 eV. In r²SCAN+rVV10 the vacancy can heal by 0.7 eV.", "r²SCAN+rVV10": 4.56, "HSE06-D3(BJ)": 4.1, "rev-vdW-DF2": 3.69, "RPBE": 2.03, "ωB97M-V": 4.36}, {"member": "2", "note": "[Al with 2 CH₃] → [vacancy] + AlF(CH₃)₂. With 2 CH₃, a form with a ligand on a neighbouring atom may lie lower. With 2 CH₃, a ligand is mainly bonded to a neighbouring Al atom. In r²SCAN+rVV10 the vacancy can heal by 0.7 eV.", "r²SCAN+rVV10": 3.33, "HSE06-D3(BJ)": 3.0, "rev-vdW-DF2": 2.63, "RPBE": 1.02, "ωB97M-V": 3.19}, {"member": "3", "note": "[Al with 3 CH₃] → [vacancy] + Al(CH₃)₃. With 3 CH₃, the Al atom has moved 3.7 Å from its site, and is already partly removed. By a learned potential, the surface with 3 CH₃ on its Al atom and 3 F fewer is metastable by about 1.7 eV. In r²SCAN+rVV10 the vacancy can heal by 0.7 eV.", "r²SCAN+rVV10": 2.45, "HSE06-D3(BJ)": 2.23, "rev-vdW-DF2": 1.94, "RPBE": 0.51, "ωB97M-V": 2.29}], "agreement": {"margin": 0.03, "all methods but RPBE": {"on_each_member's_sign": {"agree": 3, "disagree": 0}, "on_each_pair's_order": {"agree": 3, "disagree": 0}}, "all methods": {"on_each_member's_sign": {"agree": 3, "disagree": 0}, "on_each_pair's_order": {"agree": 3, "disagree": 0}}, "HSE06-D3(BJ) against r²SCAN+rVV10": {"on_each_member's_sign": {"agree": 3, "disagree": 0}, "on_each_pair's_order": {"agree": 3, "disagree": 0}, "mean_difference": -0.337, "mean_absolute_difference_as_percent_of_the_mean_size": 9.8, "mean_absolute_difference_in_changes_between_members_as_percent_of_their_mean_size": 11.4}, "rev-vdW-DF2 against r²SCAN+rVV10": {"on_each_member's_sign": {"agree": 3, "disagree": 0}, "on_each_pair's_order": {"agree": 3, "disagree": 0}, "mean_difference": -0.693, "mean_absolute_difference_as_percent_of_the_mean_size": 20.1, "mean_absolute_difference_in_changes_between_members_as_percent_of_their_mean_size": 17.1}, "ωB97M-V against r²SCAN+rVV10": {"on_each_member's_sign": {"agree": 3, "disagree": 0}, "on_each_pair's_order": {"agree": 3, "disagree": 0}, "mean_difference": -0.167, "mean_absolute_difference_as_percent_of_the_mean_size": 4.8, "mean_absolute_difference_in_changes_between_members_as_percent_of_their_mean_size": 2.8}, "RPBE against r²SCAN+rVV10": {"on_each_member's_sign": {"agree": 3, "disagree": 0}, "on_each_pair's_order": {"agree": 3, "disagree": 0}, "mean_difference": -2.26, "mean_absolute_difference_as_percent_of_the_mean_size": 65.6, "mean_absolute_difference_in_changes_between_members_as_percent_of_their_mean_size": 28.0}}}, {"quantity": "the energy of the whole removal from this site, in eV", "methods_and_checks": ["A model of a step in thermal atomic layer etching. Materials and reagents are varied systematically, so this pair needn't be a known or workable etch. Each value is the energy of its equation's right side less the left, so a large positive one is a very unfavourable step. What isn't in square brackets is a gas. Each gas is the one written molecule, though some would condense or form dimers, as those of Al and Ga do strongly. Plane-wave PAW DFT, with no zero-point terms. Learned potentials proposed the structures, r²SCAN+rVV10 converged them, and any other method is a single point on those. RPBE has no dispersion term, so can put a state that dispersion binds, as it does a large adsorbed molecule, far too high. This sort missed our check against the temperatures at which chlorosilanes and TiCl₄ begin to etch fluoride powders, which tests only an order. Over 17 cases, the energy of an atom's whole removal from one flat face in r²SCAN+rVV10 put 28 of 38 like pairs (74%) in the measured order, where the mark was 75% and chance gives 50%. Those cases rest on seven slabs, and no other ligand or sort of surface was tested. With two or more ligands on the atom, one search alone can miss a far lower form. "], "members": [{"member": "1", "note": "[surface] + CH₄ → [vacancy] + AlF₂(CH₃) + HF. In r²SCAN+rVV10 the vacancy can heal by 0.7 eV.", "r²SCAN+rVV10": 7.46, "HSE06-D3(BJ)": 6.86, "rev-vdW-DF2": 6.43, "RPBE": 4.87, "ωB97M-V": 7.15}, {"member": "2", "note": "[surface] + 2 CH₄ → [vacancy] + AlF(CH₃)₂ + 2 HF. In r²SCAN+rVV10 the vacancy can heal by 0.7 eV.", "r²SCAN+rVV10": 9.5, "HSE06-D3(BJ)": 8.77, "rev-vdW-DF2": 8.39, "RPBE": 6.78, "ωB97M-V": 9.13}, {"member": "3", "note": "[surface] + 3 CH₄ → [vacancy] + Al(CH₃)₃ + 3 HF. In r²SCAN+rVV10 the vacancy can heal by 0.7 eV.", "r²SCAN+rVV10": 11.67, "HSE06-D3(BJ)": 10.81, "rev-vdW-DF2": 10.49, "RPBE": 8.84, "ωB97M-V": 11.25}], "agreement": {"margin": 0.03, "all methods but RPBE": {"on_each_member's_sign": {"agree": 3, "disagree": 0}, "on_each_pair's_order": {"agree": 3, "disagree": 0}}, "all methods": {"on_each_member's_sign": {"agree": 3, "disagree": 0}, "on_each_pair's_order": {"agree": 3, "disagree": 0}}, "HSE06-D3(BJ) against r²SCAN+rVV10": {"on_each_member's_sign": {"agree": 3, "disagree": 0}, "on_each_pair's_order": {"agree": 3, "disagree": 0}, "mean_difference": -0.73, "mean_absolute_difference_as_percent_of_the_mean_size": 7.6, "mean_absolute_difference_in_changes_between_members_as_percent_of_their_mean_size": 6.2}, "rev-vdW-DF2 against r²SCAN+rVV10": {"on_each_member's_sign": {"agree": 3, "disagree": 0}, "on_each_pair's_order": {"agree": 3, "disagree": 0}, "mean_difference": -1.11, "mean_absolute_difference_as_percent_of_the_mean_size": 11.6, "mean_absolute_difference_in_changes_between_members_as_percent_of_their_mean_size": 3.6}, "ωB97M-V against r²SCAN+rVV10": {"on_each_member's_sign": {"agree": 3, "disagree": 0}, "on_each_pair's_order": {"agree": 3, "disagree": 0}, "mean_difference": -0.367, "mean_absolute_difference_as_percent_of_the_mean_size": 3.8, "mean_absolute_difference_in_changes_between_members_as_percent_of_their_mean_size": 2.6}, "RPBE against r²SCAN+rVV10": {"on_each_member's_sign": {"agree": 3, "disagree": 0}, "on_each_pair's_order": {"agree": 3, "disagree": 0}, "mean_difference": -2.71, "mean_absolute_difference_as_percent_of_the_mean_size": 28.4, "mean_absolute_difference_in_changes_between_members_as_percent_of_their_mean_size": 5.7}}}, {"quantity": "the energy of the whole removal from the bulk crystal, in eV", "methods_and_checks": ["A model of a step in thermal atomic layer etching. Materials and reagents are varied systematically, so this pair needn't be a known or workable etch. Each value is the energy of its equation's right side less the left, so a large positive one is a very unfavourable step. What isn't in square brackets is a gas. Each gas is the one written molecule, though some would condense or form dimers, as those of Al and Ga do strongly. Plane-wave PAW DFT, with no zero-point terms. Learned potentials proposed the structures, r²SCAN+rVV10 converged them, and any other method is a single point on those. RPBE has no dispersion term, so can put a state that dispersion binds, as it does a large adsorbed molecule, far too high. This sort missed our check against the temperatures at which chlorosilanes and TiCl₄ begin to etch fluoride powders, which tests only an order. Over 17 cases, the energy of an atom's whole removal from one flat face in r²SCAN+rVV10 put 28 of 38 like pairs (74%) in the measured order, where the mark was 75% and chance gives 50%. Those cases rest on seven slabs, and no other ligand or sort of surface was tested. With two or more ligands on the atom, one search alone can miss a far lower form. "], "members": [{"member": "1", "note": "[Al's share of the crystal] + CH₄ → AlF₂(CH₃) + HF.", "r²SCAN+rVV10": 5.2, "HSE06-D3(BJ)": 4.77, "rev-vdW-DF2": 4.5, "RPBE": 3.44, "ωB97M-V": 4.95}, {"member": "2", "note": "[Al's share of the crystal] + 2 CH₄ → AlF(CH₃)₂ + 2 HF.", "r²SCAN+rVV10": 7.23, "HSE06-D3(BJ)": 6.67, "rev-vdW-DF2": 6.46, "RPBE": 5.36, "ωB97M-V": 6.92}, {"member": "3", "note": "[Al's share of the crystal] + 3 CH₄ → Al(CH₃)₃ + 3 HF.", "r²SCAN+rVV10": 9.4, "HSE06-D3(BJ)": 8.71, "rev-vdW-DF2": 8.56, "RPBE": 7.42, "ωB97M-V": 9.04}], "agreement": {"margin": 0.03, "all methods but RPBE": {"on_each_member's_sign": {"agree": 3, "disagree": 0}, "on_each_pair's_order": {"agree": 3, "disagree": 0}}, "all methods": {"on_each_member's_sign": {"agree": 3, "disagree": 0}, "on_each_pair's_order": {"agree": 3, "disagree": 0}}, "HSE06-D3(BJ) against r²SCAN+rVV10": {"on_each_member's_sign": {"agree": 3, "disagree": 0}, "on_each_pair's_order": {"agree": 3, "disagree": 0}, "mean_difference": -0.56, "mean_absolute_difference_as_percent_of_the_mean_size": 7.7, "mean_absolute_difference_in_changes_between_members_as_percent_of_their_mean_size": 6.2}, "rev-vdW-DF2 against r²SCAN+rVV10": {"on_each_member's_sign": {"agree": 3, "disagree": 0}, "on_each_pair's_order": {"agree": 3, "disagree": 0}, "mean_difference": -0.77, "mean_absolute_difference_as_percent_of_the_mean_size": 10.6, "mean_absolute_difference_in_changes_between_members_as_percent_of_their_mean_size": 3.3}, "ωB97M-V against r²SCAN+rVV10": {"on_each_member's_sign": {"agree": 3, "disagree": 0}, "on_each_pair's_order": {"agree": 3, "disagree": 0}, "mean_difference": -0.307, "mean_absolute_difference_as_percent_of_the_mean_size": 4.2, "mean_absolute_difference_in_changes_between_members_as_percent_of_their_mean_size": 2.6}, "RPBE against r²SCAN+rVV10": {"on_each_member's_sign": {"agree": 3, "disagree": 0}, "on_each_pair's_order": {"agree": 3, "disagree": 0}, "mean_difference": -1.87, "mean_absolute_difference_as_percent_of_the_mean_size": 25.7, "mean_absolute_difference_in_changes_between_members_as_percent_of_their_mean_size": 5.2}}}, {"quantity": "the energy to take up the last ligand from another reagent, in eV", "methods_and_checks": ["A model of a step in thermal atomic layer etching. Materials and reagents are varied systematically, so this pair needn't be a known or workable etch. Each value is the energy of its equation's right side less the left, so a large positive one is a very unfavourable step. What isn't in square brackets is a gas. Each gas is the one written molecule, though some would condense or form dimers, as those of Al and Ga do strongly. Plane-wave PAW DFT, with no zero-point terms. Learned potentials proposed the structures, r²SCAN+rVV10 converged them, and any other method is a single point on those. RPBE has no dispersion term, so can put a state that dispersion binds, as it does a large adsorbed molecule, far too high. This sort missed our check against the temperatures at which chlorosilanes and TiCl₄ begin to etch fluoride powders, which tests only an order. Over 17 cases, the energy of an atom's whole removal from one flat face in r²SCAN+rVV10 put 28 of 38 like pairs (74%) in the measured order, where the mark was 75% and chance gives 50%. Those cases rest on seven slabs, and no other ligand or sort of surface was tested. With two or more ligands on the atom, one search alone can miss a far lower form. "], "members": [{"member": "1", "note": "[surface] + Al(CH₃)₃ → [Al with 1 CH₃] + AlF(CH₃)₂. By a learned potential, the surface with 1 CH₃ on its Al atom and 1 F fewer is metastable by about 0.7 eV.", "r²SCAN+rVV10": 0.73, "HSE06-D3(BJ)": 0.72, "rev-vdW-DF2": 0.63, "RPBE": 0.77, "ωB97M-V": 0.68}, {"member": "2", "note": "[Al with 1 CH₃] + Al(CH₃)₃ → [Al with 2 CH₃] + AlF(CH₃)₂. With 2 CH₃, a form with a ligand on a neighbouring atom may lie lower. With 2 CH₃, a ligand is mainly bonded to a neighbouring Al atom. By a learned potential, the surface with 1 CH₃ on its Al atom and 1 F fewer is metastable by about 0.7 eV.", "r²SCAN+rVV10": 1.1, "HSE06-D3(BJ)": 0.97, "rev-vdW-DF2": 0.92, "RPBE": 0.87, "ωB97M-V": 1.03}, {"member": "3", "note": "[Al with 2 CH₃] + Al(CH₃)₃ → [Al with 3 CH₃] + AlF(CH₃)₂. With 2 CH₃, a form with a ligand on a neighbouring atom may lie lower. With 2 CH₃, a ligand is mainly bonded to a neighbouring Al atom. With 3 CH₃, the Al atom has moved 3.7 Å from its site, and is already partly removed. By a learned potential, the surface with 3 CH₃ on its Al atom and 3 F fewer is metastable by about 1.7 eV.", "r²SCAN+rVV10": 0.88, "HSE06-D3(BJ)": 0.76, "rev-vdW-DF2": 0.69, "RPBE": 0.51, "ωB97M-V": 0.9}], "agreement": {"margin": 0.03, "all methods but RPBE": {"on_each_member's_sign": {"agree": 3, "disagree": 0}, "on_each_pair's_order": {"agree": 3, "disagree": 0}}, "all methods": {"on_each_member's_sign": {"agree": 3, "disagree": 0}, "on_each_pair's_order": {"agree": 2, "disagree": 1}}, "HSE06-D3(BJ) against r²SCAN+rVV10": {"on_each_member's_sign": {"agree": 3, "disagree": 0}, "on_each_pair's_order": {"agree": 3, "disagree": 0}, "mean_difference": -0.0867, "mean_absolute_difference_as_percent_of_the_mean_size": 9.6, "mean_absolute_difference_in_changes_between_members_as_percent_of_their_mean_size": 32.4}, "rev-vdW-DF2 against r²SCAN+rVV10": {"on_each_member's_sign": {"agree": 3, "disagree": 0}, "on_each_pair's_order": {"agree": 3, "disagree": 0}, "mean_difference": -0.157, "mean_absolute_difference_as_percent_of_the_mean_size": 17.3, "mean_absolute_difference_in_changes_between_members_as_percent_of_their_mean_size": 24.3}, "ωB97M-V against r²SCAN+rVV10": {"on_each_member's_sign": {"agree": 3, "disagree": 0}, "on_each_pair's_order": {"agree": 3, "disagree": 0}, "mean_difference": -0.0333, "mean_absolute_difference_as_percent_of_the_mean_size": 5.2, "mean_absolute_difference_in_changes_between_members_as_percent_of_their_mean_size": 24.3}, "RPBE against r²SCAN+rVV10": {"on_each_member's_sign": {"agree": 3, "disagree": 0}, "on_each_pair's_order": {"agree": 2, "disagree": 1}, "mean_difference": -0.187, "mean_absolute_difference_as_percent_of_the_mean_size": 23.6, "mean_absolute_difference_in_changes_between_members_as_percent_of_their_mean_size": 110.8}}}, {"quantity": "the energy of the whole removal from this site by that reagent, in eV", "methods_and_checks": ["A model of a step in thermal atomic layer etching. Materials and reagents are varied systematically, so this pair needn't be a known or workable etch. Each value is the energy of its equation's right side less the left, so a large positive one is a very unfavourable step. What isn't in square brackets is a gas. Each gas is the one written molecule, though some would condense or form dimers, as those of Al and Ga do strongly. Plane-wave PAW DFT, with no zero-point terms. Learned potentials proposed the structures, r²SCAN+rVV10 converged them, and any other method is a single point on those. RPBE has no dispersion term, so can put a state that dispersion binds, as it does a large adsorbed molecule, far too high. This sort missed our check against the temperatures at which chlorosilanes and TiCl₄ begin to etch fluoride powders, which tests only an order. Over 17 cases, the energy of an atom's whole removal from one flat face in r²SCAN+rVV10 put 28 of 38 like pairs (74%) in the measured order, where the mark was 75% and chance gives 50%. Those cases rest on seven slabs, and no other ligand or sort of surface was tested. With two or more ligands on the atom, one search alone can miss a far lower form. "], "members": [{"member": "1", "note": "[surface] + Al(CH₃)₃ → [vacancy] + AlF₂(CH₃) + AlF(CH₃)₂. In r²SCAN+rVV10 the vacancy can heal by 0.7 eV.", "r²SCAN+rVV10": 5.29, "HSE06-D3(BJ)": 4.82, "rev-vdW-DF2": 4.32, "RPBE": 2.81, "ωB97M-V": 5.04}, {"member": "2", "note": "[surface] + 2 Al(CH₃)₃ → [vacancy] + 3 AlF(CH₃)₂. In r²SCAN+rVV10 the vacancy can heal by 0.7 eV.", "r²SCAN+rVV10": 5.16, "HSE06-D3(BJ)": 4.69, "rev-vdW-DF2": 4.18, "RPBE": 2.66, "ωB97M-V": 4.9}, {"member": "3", "note": "[surface] + 2 Al(CH₃)₃ → [vacancy] + 3 AlF(CH₃)₂. In r²SCAN+rVV10 the vacancy can heal by 0.7 eV.", "r²SCAN+rVV10": 5.16, "HSE06-D3(BJ)": 4.69, "rev-vdW-DF2": 4.18, "RPBE": 2.66, "ωB97M-V": 4.9}], "agreement": {"margin": 0.03, "all methods but RPBE": {"on_each_member's_sign": {"agree": 3, "disagree": 0}, "on_each_pair's_order": {"agree": 2, "disagree": 0, "too_close_to_tell": 1}}, "all methods": {"on_each_member's_sign": {"agree": 3, "disagree": 0}, "on_each_pair's_order": {"agree": 2, "disagree": 0, "too_close_to_tell": 1}}, "HSE06-D3(BJ) against r²SCAN+rVV10": {"on_each_member's_sign": {"agree": 3, "disagree": 0}, "on_each_pair's_order": {"agree": 2, "disagree": 0, "too_close_to_tell": 1}, "mean_difference": -0.47, "mean_absolute_difference_as_percent_of_the_mean_size": 9.0, "mean_absolute_difference_in_changes_between_members_as_percent_of_their_mean_size": 0.0}, "rev-vdW-DF2 against r²SCAN+rVV10": {"on_each_member's_sign": {"agree": 3, "disagree": 0}, "on_each_pair's_order": {"agree": 2, "disagree": 0, "too_close_to_tell": 1}, "mean_difference": -0.977, "mean_absolute_difference_as_percent_of_the_mean_size": 18.8, "mean_absolute_difference_in_changes_between_members_as_percent_of_their_mean_size": 7.7}, "ωB97M-V against r²SCAN+rVV10": {"on_each_member's_sign": {"agree": 3, "disagree": 0}, "on_each_pair's_order": {"agree": 2, "disagree": 0, "too_close_to_tell": 1}, "mean_difference": -0.257, "mean_absolute_difference_as_percent_of_the_mean_size": 4.9, "mean_absolute_difference_in_changes_between_members_as_percent_of_their_mean_size": 7.7}, "RPBE against r²SCAN+rVV10": {"on_each_member's_sign": {"agree": 3, "disagree": 0}, "on_each_pair's_order": {"agree": 2, "disagree": 0, "too_close_to_tell": 1}, "mean_difference": -2.49, "mean_absolute_difference_as_percent_of_the_mean_size": 47.9, "mean_absolute_difference_in_changes_between_members_as_percent_of_their_mean_size": 15.4}}}]}